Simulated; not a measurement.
{"formula": "Sr4Nb2O9", "space_group": "P6_3/m", "property": "electronic permittivity and Born charges", "method": {"name": "HSE06 perturbation theory, with the ions held, on the structure from r²SCAN", "program": "dft", "known_error": "In our tests of HSE06 on 19 crystals without moments, the electronic permittivity was typically 2% from the measured one, and at worst 35% too low."}, "notes": ["The indices and the reflectance, at normal incidence, hold well below the gap and above the vibrations, and the polarisability is by Clausius and Mossotti's relation. A single permittivity is a mean over directions, and the single index and the reflectance follow from the mean electronic permittivity. The principal indices are listed lowest first, and the birefringence is their spread.", "Tensors have x along a and y in the plane of a and b, and a Born tensor is that of the atom at its site's listed position, with a row for each direction of the field. An element's sites are numbered in the structure's order.", "The structure's stability wasn't tested in HSE06.", "The remaining notes are on the crystal's structure and ground state.", "In a wide-gap oxide of Ti, V, Nb, Ta, Mo or W, the gap in r²SCAN is typically 0 to 15% below the measured edge of absorption, by our tests."], "structure": {"cell": {"a": 5.883, "c": 15.692}, "sites": [["Sr", "2a", 0, 0, 0.25], ["Sr", "2b", 0, 0, 0], ["Sr", "4f", "1/3", "2/3", 0.1389], ["Nb", "4f", "1/3", "2/3", 0.6542], ["O", "6h", 0.448, 0.0374, 0.25], ["O", "12i", 0.0826, 0.3501, 0.6032]], "relaxed_in": "r²SCAN", "starting_structure": "a calculated one from the Materials Project"}, "values": {"electronic_permittivity": 3.39, "refractive_index": 1.84, "principal_refractive_indices": [1.771, 1.877, 1.877], "birefringence": 0.106, "reflectance_below_the_gap": 0.088, "electronic_polarisability_Å3_per_formula_unit": 24.9, "electronic_permittivity_tensor": [[3.52, 0, 0], [0, 3.52, 0], [0, 0, 3.14]], "born_charges_e": [{"site": "Sr1", "mean": 2.44, "tensor": [[2.83, 0.02, 0], [-0.02, 2.83, 0], [0, 0, 1.66]]}, {"site": "Sr2", "mean": 2.98, "tensor": [[2.66, 0.29, 0], [-0.29, 2.66, 0], [0, 0, 3.63]]}, {"site": "Sr3", "mean": 2.5, "tensor": [[2.8, -0.13, 0], [0.13, 2.8, 0], [0, 0, 1.91]]}, {"site": "Nb", "mean": 4.92, "tensor": [[5.23, -0.02, 0], [0.02, 5.23, 0], [0, 0, 4.3]]}, {"site": "O1", "mean": -2.27, "tensor": [[-1.71, -0.32, 0], [-0.34, -2.89, 0], [0, 0, -2.22]]}, {"site": "O2", "mean": -2.24, "tensor": [[-1.75, -0.6, -0.16], [-0.58, -3.13, -0.9], [-0.16, -0.96, -1.84]]}]}, "ground_state": {"method": "r²SCAN", "program": "dft", "energy_above_hull_meV_per_atom": 0, "magnetic_order": "none"}, "notes_on_the_results": {"notes": ["The remaining notes are on the crystal's structure and ground state.", "The crystal's relaxation began in space group P-1 with 30 atoms in the primitive cell, and ended within 0.03 Å of the higher symmetry of space group P6_3/m."]}, "run_times": {"this_property": ["HSE06 single point (30 atoms, 9 k-points): 19 s on 16 vCPUs (AMD EPYC).", "HSE06 DFPT permittivity and Born charges with their ground state (30 atoms, 9 k-points): 9.3 min on 16 vCPUs (AMD EPYC).", "Together these used 2.6 vCPU-hours."]}}